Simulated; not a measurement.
{"formula": "Pr3Mn2Sb3O14", "space_group": "R-3m", "property": "electric field gradients and quadrupole couplings", "method": {"name": "r²SCAN+U (U = 1.7 eV on Mn)", "program": "our DFT code", "known_error": "In our tests on 74 crystals, none a known magnet or with a U, 83 quadrupole couplings lay typically 10% from the measured ones, but small ones can be far off, and in four salts with nearly degenerate d orbitals Fe's Mössbauer splittings were mostly 1.6 to 3 times too large."}, "notes": ["The gradients are for atoms at rest. Vzz is the tensor's principal value of largest size. A coupling is the size of eQVzz/h, for the isotope's tabulated quadrupole moment Q (Stone, IAEA, INDC(NDS)-0833, 2021). A site's number counts its element's sites in the structure's order.", "Spin–orbit coupling is left out, which can move the gradients at and beside Sb. In our tests it moved some heavy elements' by next to nothing, and Bi's in Bi₂Se₃ by over half.", "The gradients are those of the magnetic state, whose order, uneven filling of the orbitals or slight distortion can give a site a gradient or an asymmetry that the structure's symmetry forbids. Where it makes a site's atoms differ, the largest is given. An NQR line leaves out the hyperfine field of that order, which would split it.", "Any hyperfine field from the 4f moments of Pr is left out.", "The remaining notes are on the crystal's structure and ground state.", "Pr is calculated as trivalent, with its 4f electrons held in the core, so their moment and levels are left out. Its PAW file is pslibrary's, regenerated with an added f projector that was set by agreement with VASP.", "Pr's filled 4f level can really lie above the anions' bands, and narrow the gap greatly.", "In our tests on oxides of divalent Mn or Ni, the gap in r²SCAN with a U was mostly too narrow, by up to 1.8 eV.", "The ground state's values with spin–orbit coupling are our DFT code's without it, plus the changes that VASP finds in r²SCAN+U, since our DFT code can't add it with our PAW files that hold 4f electrons in the core.", "r²SCAN+U can choose the wrong magnetic order, or give one to a crystal that really has none."], "caution": "Some of these results are doubtful; see the notes after them.", "values": {"sites": {"Pr": {"Vzz_1e21_V_per_m2": null}, "Mn1": {"Vzz_1e21_V_per_m2": -14.2, "asymmetry": 0.0, "isotope": "55Mn", "quadrupole_coupling_size_MHz": 113, "highest_NQR_line_MHz": 33.9}, "Mn2": {"Vzz_1e21_V_per_m2": 3.94, "asymmetry": 0.0, "isotope": "55Mn", "quadrupole_coupling_size_MHz": 31.4, "highest_NQR_line_MHz": 9.42}, "Sb": {"Vzz_1e21_V_per_m2": -15.5, "asymmetry": 0.03, "Vzz_axis": "along c (towards a neighbouring O)", "isotope": "121Sb", "quadrupole_coupling_size_MHz": 204, "highest_NQR_line_MHz": 61.2}, "O1": {"Vzz_1e21_V_per_m2": 2.94, "asymmetry": 0.0, "isotope": "17O", "quadrupole_coupling_size_MHz": 1.82, "highest_NQR_line_MHz": 0.546}, "O2": {"Vzz_1e21_V_per_m2": 9.23, "asymmetry": 0.65, "isotope": "17O", "quadrupole_coupling_size_MHz": 5.71, "highest_NQR_line_MHz": 1.6}, "O3": {"Vzz_1e21_V_per_m2": 8.43, "asymmetry": 0.24, "isotope": "17O", "quadrupole_coupling_size_MHz": 5.22, "highest_NQR_line_MHz": 1.55}}}, "structure": {"cell": {"a": 7.544, "c": 17.688}, "sites": [["Pr", "9d", 0.5, 0, 0.5], ["Mn", "3a", 0, 0, 0], ["Mn", "3b", 0, 0, 0.5], ["Sb", "9e", 0.5, 0, 0], ["O", "6c", 0, 0, 0.1133], ["O", "18h", 0.1314, 0.8686, 0.686], ["O", "18h", 0.1477, 0.8523, 0.4422]], "relaxed_in": "r²SCAN+U (U = 1.7 eV on Mn)", "starting_structure": "a calculated one from the Materials Project"}, "ground_state": {"method": "r²SCAN+U", "program": "our DFT code", "energy_above_hull_meV_per_atom": 0, "magnetic_order_without_4f_moments": "ferrimagnetic", "kind_of_order_is_decided_in_this_method": false}, "notes_on_the_results": {"notes": ["In 10²¹ V/m², Vzz comes out as −10.6 (asymmetry 0.84) at Pr. That isn't given as a value, since the 4f electrons are frozen as a round shell, which leaves out their own gradient.", "Among the atoms of Sb, Vzz lies along 3 different directions.", "By Löwdin's projections, Sb's p orbital along the axis of Vzz holds 0.59 electrons, and the two across it 0.59 each on average. These counts move charge from anions to cations, so they compare only between sites with like neighbours, and to about 0.03 electron. In our tests an imbalance of under 0.2 electron followed the gradient poorly.", "Where the asymmetry is near 1, Vzz's sign and axis say little.", "The remaining notes are on the crystal's structure and ground state.", "The magnetic order is undecided, since the lowest states are too close to rank with confidence."]}, "run_times": {"this_property": ["Our DFT code, r²SCAN+U single point with electric field gradients (22 atoms, 6×6×6 k-mesh, spin-polarised): 21 s on 16 vCPUs (AMD EPYC).", "Our DFT code, r²SCAN+U single point (22 atoms, 6×6×6 k-mesh, spin-polarised): 32 s on 16 vCPUs (AMD EPYC).", "Together these used 14 vCPU-minutes."]}}